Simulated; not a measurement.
{"formula": "K2Be2O3", "space_group": "P2_1/c", "property": "spin–orbit splittings at the band edges", "method": {"name": "r²SCAN with spin–orbit coupling", "program": "dft", "known_error": "In our tests on 11 semiconductors with no atom heavier than tellurium, r²SCAN's split-off energies were typically 5% under the measured ones (in Carrier and Wei, arXiv:cond-mat/0403409), while its gaps are usually too narrow, and its spin splittings have had only one test against measurement (Sakano et al., arXiv:1205.3005)."}, "notes": ["The bands, and so the gap, were made self-consistent with spin–orbit coupling, with no atom moved.", "The crystal has an inversion, which with time reversal keeps every level twofold, so no band's spins are split.", "Coordinates of k are in the reciprocal axes of the conventional cell.", "The remaining notes are on the crystal's structure and ground state.", "The gap in r²SCAN is typically 20 to 30% too narrow, by our tests."], "caution": "The crystal's structure or ground state is in some doubt; see the notes after the results.", "values": {"r²SCAN_gap_without_the_coupling_eV": 4.13, "r²SCAN_gap_with_the_coupling_eV": 4.13, "valence_top_at": "zone-boundary point k = (0.5, 0, 0)", "conduction_bottom_at": "Γ", "valence_spin_splitting_meV": 0, "valence_spin_splitting_coefficient_α_eV_Å": 0, "conduction_spin_splitting_meV": 0, "conduction_spin_splitting_coefficient_α_eV_Å": 0}, "structure": {"cell": {"a": 5.247, "b": 6.746, "c": 5.255, "beta": 94.78}, "sites": [["K", "4e", 0.2571, 0.1168, 0.4729], ["Be", "4e", 0.2123, 0.6587, 0.496], ["O", "2a", 0, 0, 0], ["O", "4e", 0.31, 0.733, 0.2442]], "relaxed_in": "r²SCAN", "starting_structure": "a guess, made by putting other elements into a known structure and scaling its cell"}, "ground_state": {"method": "r²SCAN", "program": "dft", "energy_above_hull_meV_per_atom": 13, "magnetic_order": "none"}, "notes_on_the_results": {"notes": ["Without the coupling, neither edge is a threefold level that lies clear of the other bands, so no split-off energy is given.", "The remaining notes are on the crystal's structure and ground state.", "The crystal's relaxation moved far from the starting structure."]}, "run_times": {"this_property": ["r²SCAN+SOC single point with band energies (14 atoms, 60 k-points, with a search for the band edges over many further k-points): 15 s on 16 vCPUs (Intel Xeon)."]}}